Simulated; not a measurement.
{"formula": "Y2O2(SO4)", "space_group": "C2/c", "property": "surface energy and band edges", "of": {"face": "(2 0 -1)", "termination": "2 O, with O at 0.16 Å beneath it as cut"}, "method": {"name": "r²SCAN on a slab, with HSE06 for the band edges that are marked so", "program": "dft", "known_error": "In our tests on ten faces, ionisation energies were on average 0.4 eV off in HSE06 and 0.8 in r²SCAN, and up to 1.1 and 1.7 too low (MgO), and seven faces' affinities 0.3 and 0.4 eV off on average, and up to 0.9 and 1.2; the surface energy is untested."}, "notes": ["The band edges are the crystal's own, and leave out the face's states in the gap.", "The cut breaks 16.6 Y–O (2.27 to 2.72 Å) bonds per nm², for the two new faces together.", "The slab is bare and stoichiometric. A learned potential (PET-OMat) chose its cut and starting positions, from which r²SCAN relaxed it, with its middle held. A reconstruction may have been missed.", "The remaining notes are on the crystal's structure and ground state.", "The gap in r²SCAN is typically 20 to 30% too narrow, by our tests."], "caution": "Some of these results are doubtful; see the notes after them.", "values": {"surface_energy_J_per_m2": 0.8, "ionisation_energy_eV": 7.09, "electron_affinity_eV": 1.22, "ionisation_energy_hse06_eV": 7.83, "electron_affinity_hse06_eV": 0.86, "gap_at_face_eV": 5.32, "filled_surface_states_above_valence_top_eV": 0.34, "empty_surface_states_below_conduction_bottom_eV": 0.21, "tensile_surface_stress_averaged_over_directions_N_per_m": 2.6, "outer_atoms_move_out_from_slab_middle_A": {"O": {"least": -0.01, "greatest": 0.1}}}, "structure": {"cell": {"a": 13.374, "b": 4.154, "c": 8.022, "beta": 108.01}, "sites": [["Y", "8f", 0.1718, 0.0092, 0.0847], ["S", "4e", 0, 0.4443, 0.25], ["O", "8f", 0.0002, 0.2322, 0.3996], ["O", "8f", 0.095, 0.3557, 0.7986], ["O", "8f", 0.2453, 0.4807, 0.623]], "relaxed_in": "r²SCAN", "starting_structure": "a calculated one from the Open Quantum Materials Database", "slab": {"atoms": 54, "thickness_A": 17.6, "surface_cell": {"a": 4.15, "b": 8.96, "gamma": 76.6}}}, "ground_state": {"method": "r²SCAN", "program": "dft", "energy_above_hull_meV_per_atom": 0, "magnetic_order": "none"}, "notes_on_the_results": {"notes": ["The lowest of the face's empty states lies only 1.43 eV under the vacuum level, and so may reach well outside the face."]}, "run_times": {"this_property": ["The learned potential PET-OMat, first guess at the structure, which DFT may not use (18 atoms): 12 s on 4 vCPUs (AMD EPYC).", "The learned potential PET-OMat, screening and relaxations of candidate slabs, 3 runs (at most 128 atoms): from 1.7 min (1 face) to 11 min (12 faces) on 16 vCPUs (AMD EPYC), summing to 15 min.", "r²SCAN relaxation in a fixed cell, 6 runs (cell with vacuum): from 19 s (36 atoms, 8 k-points, 7 steps) to 51 s (108 atoms, 4 k-points, 7 steps) on 16 vCPUs (AMD EPYC), summing to 3.0 min.", "r²SCAN single point, 7 runs (cell with vacuum): from 11 s (36 atoms, 15 k-points) to 44 s (108 atoms, 9 k-points) on 16 vCPUs (AMD EPYC), summing to 2.5 min.", "r²SCAN single point, 5 runs: from 12 s (18 atoms, 81 k-points) to 24 s (36 atoms, 6 k-points, cell with vacuum) on 4 vCPUs (AMD EPYC), summing to 87 s.", "r²SCAN single point with band energies, 3 runs (cell with vacuum): from 42 s (54 atoms, 15 k-points, bands at 35 k-points) to 1.8 min (108 atoms, 9 k-points, bands at 17 k-points) on 16 vCPUs (AMD EPYC), summing to 3.5 min.", "r²SCAN single point with band energies, 2 runs (18 atoms, bands at 1 k-point): 7 s (30 k-points) and 7 s (36 k-points) on 4 vCPUs (AMD EPYC).", "HSE06 single point with band energies (18 atoms, 30 k-points, bands at 2 k-points): 18 s on 16 vCPUs (AMD EPYC).", "HSE06 single point, 3 runs (cell with vacuum): from 33 s (36 atoms, 6 k-points) to 91 s (72 atoms, 4 k-points) on 16 vCPUs (AMD EPYC), summing to 2.7 min.", "Together these used 7.3 vCPU-hours.", "These runs were for 3 cuts of its faces together."]}}